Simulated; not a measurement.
{"formula": "CaAgBiS3", "space_group": "P2_1/m", "property": "electronic permittivity and Born charges", "method": {"name": "HSE06 perturbation theory, with the ions held, on the structure from r²SCAN", "program": "dft", "known_error": "In our tests of HSE06 on 19 crystals without moments, the electronic permittivity was typically 2% from the measured one, and at worst 35% too low."}, "notes": ["The indices and the reflectance, at normal incidence, hold well below the gap and above the vibrations, and the polarisability is by Clausius and Mossotti's relation. A single permittivity is a mean over directions, and the single index and the reflectance follow from the mean electronic permittivity. The principal indices are listed lowest first, and the birefringence is their spread.", "Tensors have x along a and y in the plane of a and b, and a Born tensor is that of the atom at its site's listed position, with a row for each direction of the field. An element's sites are numbered in the structure's order.", "The structure's stability wasn't tested in HSE06.", "The values leave out spin–orbit coupling.", "The remaining notes are on the crystal's structure and ground state.", "r²SCAN puts Cu's and Ag's filled d levels too high, so such a compound's gap is typically 0.6 to 1.1 eV too narrow, and can close.", "With spin–orbit coupling a gap in r²SCAN is usually too narrow, so it needn't be nearer the real one than the gap without."], "values": {"electronic_permittivity": 7.56, "refractive_index": 2.75, "principal_refractive_indices": [2.576, 2.797, 2.868], "birefringence": 0.292, "reflectance_below_the_gap": 0.218, "electronic_polarisability_Å3_per_formula_unit": 23.1, "electronic_permittivity_tensor": [[6.89, 0, 0.48], [0, 8.23, 0], [0.48, 0, 7.58]], "born_charges_e": [{"site": "Ag", "mean": 0.71, "tensor": [[0.75, 0, 0.02], [0, 0.89, 0], [0.15, 0, 0.49]]}, {"site": "Ca", "mean": 3.09, "tensor": [[3.15, 0, -0.63], [0, 2.88, 0], [-0.55, 0, 3.25]]}, {"site": "Bi", "mean": 4.83, "tensor": [[3.74, 0, 1.61], [0, 6.06, 0], [1.36, 0, 4.69]]}, {"site": "S1", "mean": -2.99, "tensor": [[-3.01, 0, -0.24], [0, -3.84, 0], [-0.37, 0, -2.13]]}, {"site": "S2", "mean": -3.09, "tensor": [[-2.98, 0, -0.53], [0, -3.67, 0], [-0.2, 0, -2.63]]}, {"site": "S3", "mean": -2.55, "tensor": [[-1.65, 0, -0.24], [0, -2.33, 0], [-0.39, 0, -3.68]]}]}, "structure": {"cell": {"a": 8.244, "b": 3.981, "c": 8.778, "beta": 102.09}, "sites": [["Ag", "2e", 0.0972, 0.25, 0.0843], ["Ca", "2e", 0.186, 0.25, 0.7346], ["Bi", "2e", 0.6709, 0.25, 0.6654], ["S", "2e", 0.0979, 0.25, 0.3795], ["S", "2e", 0.5812, 0.25, 0.3478], ["S", "2e", 0.754, 0.25, 0.0151]], "relaxed_in": "r²SCAN", "starting_structure": "a calculated one from the Alexandria database"}, "ground_state": {"method": "r²SCAN", "program": "dft", "energy_above_hull_meV_per_atom": 97, "magnetic_order": "none"}, "run_times": {"this_property": ["HSE06 single point (12 atoms, 18 k-points): 14 s on 16 vCPUs (Intel Xeon).", "HSE06 DFPT permittivity and Born charges with their ground state (12 atoms, 18 k-points, further k-points of its own for the field's response): 5.9 min on 16 vCPUs (Intel Xeon).", "Together these used 98 vCPU-minutes."]}}